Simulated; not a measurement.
{"formula": "Mn2Al3Si3O11(OH)3", "space_group": "P2_1/m", "property": "relaxed structure and ground state", "method": {"name": "r²SCAN+D3", "program": "dft", "in_general": "The crystal is relaxed with density functional theory in a plane-wave PAW code, using r²SCAN+D3, with spin. That is r²SCAN, a meta-GGA functional, with the D3(BJ) correction for dispersion forces. DFT starts from a learned potential's guess (PET-MAD or PET-OMat) where that lies near the starting structure, and from the starting structure too where the guess goes far. A few collinear magnetic orders are tried wherever a moment survives, and the relaxation keeps the starting symmetry unless such an order lowers it. All this is at 0 K, for perfectly ordered crystals, without zero-point energy, spin–orbit coupling or a Hubbard U. D3 adds an attraction between pairs of atoms, whose strength goes by their elements and their numbers of neighbours. It is used with Becke–Johnson damping and without its three-body term. D4 has one, but its pair terms differ too, since they depend on charges and have other fitted numbers. In the binding between layers, chains or molecules, that difference outweighed the triples in about half of 38 crystals that we compared. For some elements the pairs' strength can change abruptly with the number of neighbours, which put steps of up to 75 meV per atom in the energies of their measured crystals as we scaled the cells. Such steps turned up with Cr, Mn, Fe, Co, Ni, Ge, Mo, Tc, Ru, Pd, In, Sn, W, Re, Tl and Pb, though seldom with some of them.", "caveats": ["This is ideal sursassite. The mineral also holds some Ca, Mg and Fe."]}, "notes": ["The dispersion term of r²SCAN+D3 can change abruptly with an atom's number of neighbours. As we scaled measured crystals' cells, this put steps of up to 75 meV per atom in the energies of some with Mn. We didn't check this crystal or its elements' references for such a step. One could make its cell and energy wrong."], "caution": "Some of these results are doubtful; see the notes after them.", "structure": {"cell": {"a": 8.606, "b": 5.728, "c": 9.644, "beta": 109.08}, "sites": [["Mn", "2e", 0.2455, 0.25, 0.3279], ["Mn", "2e", 0.3355, 0.25, 0.6878], ["Al", "2a", 0, 0, 0], ["Al", "2b", 0.5, 0, 0], ["Al", "2c", 0, 0, 0.5], ["H", "2e", 0.055, 0.25, 0.7336], ["H", "2e", 0.2091, 0.25, 0.9689], ["H", "2e", 0.4462, 0.25, 0.1768], ["Si", "2e", 0.6555, 0.25, 0.4878], ["Si", "2e", 0.7068, 0.25, 0.8055], ["Si", "2e", 0.807, 0.25, 0.1945], ["O", "2e", 0.0591, 0.25, 0.6316], ["O", "2e", 0.0889, 0.25, 0.9237], ["O", "2e", 0.4115, 0.25, 0.0673], ["O", "2e", 0.4922, 0.25, 0.3501], ["O", "2e", 0.5722, 0.25, 0.8938], ["O", "2e", 0.589, 0.25, 0.6318], ["O", "2e", 0.9118, 0.25, 0.0815], ["O", "2e", 0.9508, 0.25, 0.3602], ["O", "4f", 0.1847, 0.5157, 0.1691], ["O", "4f", 0.2288, 0.5132, 0.5004], ["O", "4f", 0.309, 0.5215, 0.8316]], "relaxed_in": "r²SCAN+D3", "starting_structure": "a measured one from the Crystallography Open Database", "before_relaxation": {"space_group": "P2_1/m", "cell": {"a": 8.709, "b": 5.794, "c": 9.779, "beta": 108.95}, "sites": [["Mn", "2e", 0.2283, 0.25, 0.3252], ["Mn", "2e", 0.33, 0.25, 0.6869], ["Al", "2a", 0, 0, 0], ["Al", "2b", 0.5, 0, 0], ["Al", "2c", 0, 0, 0.5], ["H", "2e", 0.06, 0.25, 0.731], ["H", "2e", 0.2068, 0.25, 0.966], ["H", "2e", 0.44, 0.25, 0.176], ["Si", "2e", 0.6545, 0.25, 0.4941], ["Si", "2e", 0.7065, 0.25, 0.8067], ["Si", "2e", 0.8072, 0.25, 0.1917], ["O", "2e", 0.0627, 0.25, 0.631], ["O", "2e", 0.0879, 0.25, 0.9272], ["O", "2e", 0.4152, 0.25, 0.0706], ["O", "2e", 0.4888, 0.25, 0.3565], ["O", "2e", 0.5714, 0.25, 0.8935], ["O", "2e", 0.5893, 0.25, 0.6366], ["O", "2e", 0.9141, 0.25, 0.0807], ["O", "2e", 0.9487, 0.25, 0.3515], ["O", "4f", 0.1858, 0.5177, 0.1668], ["O", "4f", 0.2399, 0.5132, 0.4995], ["O", "4f", 0.3093, 0.5246, 0.837]]}}, "values": {"volume_Å3_per_atom": 8.99, "density_g_per_cm3": 3.71, "formation_energy_eV_per_atom": -2.647, "band_gap_eV": 3.72, "least_direct_gap_eV": 3.72, "magnetic_order": "antiferromagnetic", "net_spin_moment_μB_per_formula_unit": 0.0, "largest_atomic_spin_moment_μB": 4.23}, "measured": ["The calculation began from the structure of COD 9013690 (Nagashima et al., American Mineralogist, 2009, doi:10.2138/am.2009.3223)."], "notes_on_the_results": {"notes": ["Relaxed Mn₂Al₃Si₃O₁₁(OH)₃: space group P2_1/m, 50 atoms in the primitive cell, 8.99 Å³ per atom, 3.71 g/cm³", "Neighbours: Mn1 has 6 O (5 at 2.06 to 2.28 and 1 at 2.66 Å) [MnO₆ octahedron, uneven bonds, angles 68 to 103°; 1 more O at 3.07 Å]. Mn2 has 7 O at 2.14 to 2.41 Å. Al1 and Al2 have 6 O at 1.84 to 1.98 Å [AlO₆ octahedron, angles 82 to 98°]. Al3 has 6 O (2 at 1.87, 2 at 1.92 and 2 at 1.97 Å) [AlO₆ octahedron, angles 82 to 98°]. H1 has 1 O at 1.00 Å, and faces 1 O at 1.76 Å (O–H···O 169°). H2 and H3 have 1 O at 0.98 to 1.00 Å, and face 1 O at 1.59 to 1.69 Å (O–H···O 173 to 177°). Si1, Si2 and Si3 have 4 O at 1.59 to 1.67 Å [SiO₄ tetrahedron, angles 103 to 114°]. O1 has 1 H at 1.00 Å, 2 Al at 1.87 Å (Al–O–Al 100°) and 1 Mn at 2.26 Å. O2 and O3 have 1 H at 0.98 to 1.00 Å and 2 Al at 1.84 to 1.88 Å (Al–O–Al 99 to 102°). O4 has 1 Si at 1.59 Å and 1 Mn at 2.06 Å (Si–O–Mn 133°). O5 has 1 Si at 1.65 Å, 2 Al at 1.98 Å and 1 Mn at 2.33 Å. O6 has 2 Si at 1.65 and 1.67 Å (126° apart) and 1 Mn at 2.41 Å. O7 has 1 Si at 1.63 Å and 2 Al at 1.91 Å. O8 has 1 Si at 1.67 Å, 2 Al at 1.92 Å and 1 Mn at 2.66 Å. O9 and O11 have 1 Si at 1.61 to 1.62 Å, 1 Al at 1.87 to 1.90 Å (Si–O–Al 117 to 120°) and 1 Mn at 2.10 to 2.14 Å. O10 has 1 Si at 1.66 Å, 1 Al at 1.97 Å (Si–O–Al 127°) and 2 Mn at 2.28 and 2.30 Å. The shortest Al–Al distance is 2.86 Å, Si–Si 2.95 Å, Al–Si 2.97 Å, Mn–Si 3.02 Å, Mn–Al 3.20 Å and Mn–Mn 3.30 Å.", "Formation energy: −2.647 eV per atom, from antiferromagnetic δ-Mn (space group Im-3m, not its usual form), fcc Al (space group Fm-3m), H₂ molecules, Si (space group Fd-3m) and O₂ molecules.", "D3's coefficients for Mn aren't steady in this crystal. As its lengths go from 85% to 102%, their change moves D3's energy by 15.9 meV per atom, by the program s-dftd3. In our tests of HSE06+D3, crystals in which it moved by over 8 meV per atom typically came out 2% larger in volume than in r²SCAN+rVV10, and others 3% smaller. So this cell and its energy may be false.", "Magnetism: antiferromagnetic, with no net moment. Spins are opposed in all of the Mn1–Mn2 pairs at 3.30 Å and in half at 4.65 Å. The moments within atomic spheres, whose radii are about 0.4 of each atom's shortest bond and so grow with it, are Mn1 ±4.13, Mn2 ±4.23, O4 ±0.04 μB.", "This is the lowest state found from 22 collinear starts. On the structure relaxed from parallel spins, rougher runs with fewer k-points give the states these energies in meV per Mn, by the share of Mn1–Mn2 pairs that are opposed: this order (all at 3.30 Å, half at 4.65 Å, half at 5.72 Å and all at 6.47 Å), −5.9; all at 3.30 Å, half at 4.65 Å, half at 5.72 Å and none at 6.47 Å, −5.9; all at 3.30 Å, none at 4.65 Å, none at 5.72 Å and all at 6.47 Å, −4.9; all at 3.30 Å, all at 4.65 Å, none at 5.72 Å and none at 6.47 Å, −4.5; parallel, 0. With the full k-points, and relaxed only where that promised a gain, this state lies 5.9 meV per Mn below parallel spins. Relaxing this order promised next to no gain, so its structure is the one to which the parallel start relaxed. The list leaves out further states, from −4.5 up.", "Band gap (r²SCAN+D3): 3.72 eV, direct. That is in the zone of the magnetic cell, which is twice as large as the crystal's primitive cell and folds its bands."], "on_the_method": {"caveats": ["D3's coefficients for Mn aren't steady in this crystal. As its lengths go from 85% to 102%, their change moves D3's energy by 15.9 meV per atom, by the program s-dftd3. In our tests of HSE06+D3, crystals in which it moved by over 8 meV per atom typically came out 2% larger in volume than in r²SCAN+rVV10, and others 3% smaller. So this cell and its energy may be false.", "D3's coefficients change steeply with this crystal's size, which may have given it a false cell, energy, modulus or magnetic order."]}}, "run_times": {"this_calculation": ["The learned potential PET-OMat, first guess at the structure, which DFT may not use (50 atoms): 17 s on 4 vCPUs (AMD EPYC).", "r²SCAN+D3 single point, 29 runs (spin-polarised): from 7 s (50 atoms, 16 k-points, light settings) to 1.8 min (100 atoms, 48 k-points) on 16 vCPUs, summing to 11 min.", "r²SCAN+D3 relaxation (50 atoms, 24 k-points, spin-polarised, 6 steps): 18 s on 16 vCPUs (AMD EPYC).", "r²SCAN+D3 single point with band energies, 2 runs (100 atoms, 48 k-points, spin-polarised): 1.9 min (bands at 25 k-points) and 2.5 min (bands at 80 k-points) on 16 vCPUs.", "s-dftd3, D3 dispersion energies at several volumes (50 atoms): 1 s on 4 vCPUs (AMD EPYC).", "Together these used 4.2 vCPU-hours."]}}